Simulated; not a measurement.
{"formula": "ScNiRuSn", "space_group": "F-43m", "property": "magnetic ground state among collinear orders", "method": {"name": "r²SCAN", "program": "dft", "known_error": "On metals of V to Ni other than oxides and halides in our tests, it told rightly whether a magnet has a net moment or is an antiferromagnet in 82 of 96, made strong magnets' net moments 14% too large on average, and gave moments to 13 of 22 that have no magnetic order. Its competing phases and elements may have used any of our builds. Put on one zero, their energies agreed within 0.13 meV per atom in nine of ten, but about one magnetic run in fifty ended in another state."}, "notes": ["The moments are spins alone, and a site's is that within a sphere whose radius is about 0.4 of its atom's shortest bond.", "The values with spin–orbit coupling rest on a further run, with no atom moved and the spins started along c. All the others leave it out.", "The polarisation is averaged over about 0.1 eV.", "Moments that are too large can reverse the polarisation's sign, as they do in iron.", "In our tests r²SCAN made most magnetic metals' net moments too large, a few by over half. A weak moment can be several times too large, and even a large one may not be real."], "caution": "Some of these results are doubtful; see the notes after them.", "values": {"magnetic_order": "ferromagnetic", "kind_of_order_is_decided_in_this_method": true, "net_moment_μB_per_formula_unit": 0.99, "magnetisation_T": 0.18, "site_moments_μB": {"Ni": 0.57, "Ru": 0.47}, "spin_polarisation_at_fermi_level_percent": 62, "with_spin_orbit": {"sizes_of_spin_moments_μB": {"Ni": 0.56, "Ru": 0.47}, "net_spin_moment_μB_per_formula_unit": 0.98}, "without_it_on_the_same_k_points": {"sizes_of_spin_moments_μB": {"Ni": 0.57, "Ru": 0.47}, "net_spin_moment_μB_per_formula_unit": 0.99}, "list_of_orders": [{"order": "parallel spins", "energy_meV_per_magnetic_atom": 0}, {"order": "spins opposed in 1/3 of the Ni–Ru pairs at 3.16 Å (0.3 μB on Ni and 0.3 μB on Ru)", "energy_meV_per_magnetic_atom": 11.6}, {"order": "no moments", "energy_meV_per_magnetic_atom": 11.9}]}, "structure": {"cell": {"a": 6.323}, "sites": [["Sc", "4a", 0, 0, 0], ["Ni", "4c", 0.25, 0.25, 0.25], ["Ru", "4d", 0.75, 0.75, 0.75], ["Sn", "4b", 0.5, 0.5, 0.5]], "relaxed_in": "r²SCAN", "starting_structure": "a calculated one from the Open Quantum Materials Database"}, "ground_state": {"method": "r²SCAN", "program": "dft", "energy_above_hull_meV_per_atom": 47}, "notes_on_the_results": {"notes": ["By their coarse meshes of k-points, the list's energies can be several meV off.", "This is the lowest state found from ten collinear starts. The list's distances and energies, per Ni or Ru atom, are from rougher runs with fewer k-points, on the structure relaxed from parallel spins."]}}